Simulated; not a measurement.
{"formula": "C4H8Br2N4", "space_group": "P2_1/c", "property": "Bader charges", "method": {"name": "r²SCAN+rVV10, with Bader's analysis of the density", "program": "our DFT code", "known_error": "In our tests on over 100 crystals, our DFT code's and VASP's mean charges of an element differed by 0.01 e in the median, and by about 0.3 e at most, in perchlorates, where our DFT code's match a calculation with all the electrons."}, "notes": ["Sites are numbered by element in the order of the structure's list, and are given only where an element's atoms differ by 0.05 e or more.", "A Bader charge is not an oxidation state: in a salt it's usually smaller, and in an alloy it also counts how the atoms share the space.", "Our own script averages the atoms' charges, and gives any maximum of the density on a bond between two like atoms of a non-metal or metalloid to those atoms.", "The remaining notes are on the crystal's structure and ground state.", "In a crystal of molecules, the gap in r²SCAN+rVV10 was typically 35 to 45% narrower than by G₀W₀ in our tests."], "structure": {"cell": {"a": 11.517, "b": 5.485, "c": 15.235, "beta": 121.37}, "sites": [["C", "4e", 0.0012, 0.242, 0.1256], ["C", "4e", 0.1477, 0.1939, 0.2061], ["C", "4e", 0.3068, 0.0535, 0.6797], ["C", "4e", 0.3509, 0.174, 0.0974], ["H", "4e", 0.0287, 0.6679, 0.4496], ["H", "4e", 0.0666, 0.6765, 0.3497], ["H", "4e", 0.1607, 0.0016, 0.2282], ["H", "4e", 0.1818, 0.1963, 0.775], ["H", "4e", 0.3069, 0.6091, 0.2196], ["H", "4e", 0.3937, 0.0927, 0.0558], ["H", "4e", 0.4137, 0.6592, 0.0597], ["H", "4e", 0.4578, -0.0198, 0.3675], ["N", "4e", 0.24, 0.2427, 0.1698], ["N", "4e", 0.2666, 0.0689, 0.1189], ["N", "4e", 0.378, 0.0928, 0.6344], ["N", "4e", 0.4656, 0.5795, 0.1315], ["Br", "4e", 0.0381, 0.0931, 0.3974], ["Br", "4e", 0.3244, 0.6912, 0.3919]], "relaxed_in": "r²SCAN+rVV10", "starting_structure": "a measured one from the Crystallography Open Database"}, "values": {"mean_charges_e": {"C": 0.61, "H": 0.22, "N": -0.83, "Br": -0.46}, "charges_of_unlike_sites_e": {"C1": -0.04, "C2": 0.33, "C3": 1.11, "C4": 1.06, "H1": 0.09, "H2": 0.13, "H3": 0.12, "H4": 0.12, "H5": 0.24, "H6": 0.22, "H7": 0.44, "H8": 0.44, "N1": -0.9, "N2": -0.72, "N3": -1.0, "N4": -0.7, "Br1": -0.18, "Br2": -0.74}, "mean_basin_volumes_Å3": {"C": 8.7, "H": 4.9, "N": 13.2, "Br": 38.4}}, "ground_state": {"method": "r²SCAN+rVV10", "program": "our DFT code", "energy_above_hull_meV_per_atom": 334, "magnetic_order": "none"}, "run_times": {"this_property": ["Our DFT code, r²SCAN+rVV10 single point with Bader charges (72 atoms, 48 k-points): 38 s on 16 vCPUs (Intel Xeon)."]}}